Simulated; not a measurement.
{"formula": "Zn2MoO4(TeO3)", "space_group": "P2_1", "property": "relaxed structure and ground state", "method": {"name": "PBE", "program": "dft", "in_general": "The crystal is relaxed with density functional theory in a plane-wave PAW code, using PBE, a GGA functional, with spin. DFT starts from a learned potential's guess (PET-MAD or PET-OMat) where that lies near the starting structure, and from the starting structure too where the guess goes far. A few collinear magnetic orders are tried wherever a moment survives, and the relaxation keeps the starting symmetry unless such an order lowers it. All this is at 0 K, for perfectly ordered crystals, without zero-point energy, spin–orbit coupling, a Hubbard U or long-range dispersion forces."}, "values": {"volume_Å3_per_atom": 15.07, "density_g_per_cm3": 4.67, "formation_energy_eV_per_atom": -1.548, "band_gap_eV": 3.37, "least_direct_gap_eV": 3.37, "magnetic_order": "none"}, "structure": {"cell": {"a": 5.21, "b": 8.763, "c": 7.397, "beta": 100.94}, "sites": [["Zn", "2a", 0.0275, 0, 0.2604], ["Zn", "2a", 0.4406, 0.169, 0.9757], ["Mo", "2a", 0.4104, 0.6665, 0.4792], ["Te", "2a", 0.0056, 0.8769, 0.8601], ["O", "2a", 0.1872, 0.3394, 0.9483], ["O", "2a", 0.2081, 0.6938, 0.8751], ["O", "2a", 0.1971, 0.5287, 0.5453], ["O", "2a", 0.2502, 0.8441, 0.4396], ["O", "2a", 0.2421, 0.9901, 0.0419], ["O", "2a", 0.2972, 0.1845, 0.3473], ["O", "2a", 0.5121, 0.1027, 0.7328]], "relaxed_in": "PBE", "starting_structure": "a measured one from the Crystallography Open Database", "before_relaxation": {"space_group": "P2_1", "cell": {"a": 5.178, "b": 8.409, "c": 7.241, "beta": 99.35}, "sites": [["Zn", "2a", 0.022, 0, 0.2605], ["Zn", "2a", 0.4488, 0.1796, 0.9894], ["Mo", "2a", 0.4222, 0.6718, 0.4842], ["Te", "2a", 0.0161, 0.8909, 0.855], ["O", "2a", 0.1885, 0.3497, 0.9567], ["O", "2a", 0.2038, 0.6986, 0.8655], ["O", "2a", 0.2233, 0.5185, 0.551], ["O", "2a", 0.2439, 0.848, 0.4499], ["O", "2a", 0.2551, 0.9883, 0.0461], ["O", "2a", 0.2916, 0.1963, 0.3427], ["O", "2a", 0.4939, 0.1125, 0.7319]]}}, "measured": ["Measured at 293 K: a = 5.178 Å, b = 8.409 Å, c = 7.241 Å and β = 99.35° (Nguyen et al., Inorganic Chemistry, 2011; COD 4325287). The relaxed volume is 6.6% larger. In the measured cell, the relaxed fractional coordinates put every atom within 0.19 Å of its measured place."], "notes_on_the_results": {"notes": ["Relaxed Zn₂MoO₄(TeO₃): space group P2_1, 22 atoms in the primitive cell, 15.07 Å³ per atom, 4.67 g/cm³", "Neighbours: Zn1 has 6 O at 2.03 to 2.23 Å [ZnO₆ octahedron, angles 73 to 107°]. Zn2 has 4 O (1 at 1.96, 1 at 1.98 and 2 at 1.99 Å) [ZnO₄ tetrahedron, angles 101 to 121°]. Mo has 4 O at 1.76 to 1.80 Å [MoO₄ tetrahedron]. Te has 3 O (2 at 1.91 and 1 at 1.92 Å) [TeO₃ trigonal pyramid]. O1 and O2 have 1 Te at 1.91 Å and 2 Zn (1 at 1.96 to 1.98 and 1 at 2.22 to 2.23 Å). O3, O4, O6 and O7 have 1 Mo at 1.76 to 1.80 Å and 1 Zn at 1.99 to 2.16 Å (Mo–O–Zn 124 to 150°). O5 has 1 Te at 1.92 Å and 2 Zn at 1.99 and 2.13 Å. The shortest Zn–Mo distance is 3.50 Å and Zn–Zn 3.60 Å.", "Formation energy: −1.548 eV per atom, from hcp Zn (space group P6_3/mmc), bcc Mo (space group Im-3m), trigonal Te (space group P3_121) and O₂ molecules.", "Magnetism: no moments survive from a start with parallel spins.", "Band gap (PBE): 3.37 eV, direct, at Γ."]}, "run_times": {"this_calculation": ["The learned potential PET-MAD, first guess at the structure, which DFT may not use (22 atoms): 12 s on 4 vCPUs (AMD EPYC).", "PBE single point, 2 runs (22 atoms): 61 s (36 k-points, spin-polarised) and 77 s (120 k-points) on 4 vCPUs (Intel Xeon).", "PBE relaxation (22 atoms, 36 k-points, 8 steps): 29 s on 16 vCPUs (Intel Xeon).", "PBE single point with band energies (22 atoms, 36 k-points, bands at 73 k-points): 12 s on 16 vCPUs (AMD EPYC).", "PBE single point with band energies (22 atoms, 36 k-points, bands at 5 k-points): 33 s on 4 vCPUs (Intel Xeon).", "Together these used 23 vCPU-minutes."]}}